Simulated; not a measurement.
{"formula": "Cd2SiO4", "space_group": "Fddd", "property": "the elastic constants, and the bulk, shear and Young's moduli", "method": {"name": "small strains, starting from the crystal as relaxed in MS2", "program": "VASP 6.6.1", "run_in": "MS2", "as_run": ["VASP strained the relaxed crystal, in MS2."], "by_quantity": ["bulk modulus: MS2, Hill's mean"], "in_general": "The cell is strained slightly along each independent direction, its atoms are relaxed, and the elastic constants are read from the stresses, in the ground state's own method and magnetic order. The moduli are Hill's means for a dense polycrystal at 0 K. They say how a perfect crystal gives at first, and nothing of when it yields or breaks. Our DFT code, VASP or ABINIT gives the forces and stresses, and our own scripts fit the constants to them. Outside our DFT code they also relax the atoms, and they correct VASP's stress for its cutoff."}, "notes": ["VASP strained the relaxed crystal, in MS2."], "values": {"bulk_modulus_in_GPa": 127, "shear_modulus_in_GPa": 43, "Young's_modulus_in_GPa": 116}, "structure": {"origin_choice": 2, "cell": {"a": 5.99, "b": 9.821, "c": 11.864}, "sites": [["Cd", "16f", 0.125, 0.4395, 0.125], ["Si", "8a", 0.125, 0.125, 0.125], ["O", "32h", 0.0308, 0.2707, 0.4491]], "relaxed_in": "MS2", "starting_structure": "a calculated one from the Materials Project"}, "notes_on_the_results": {"notes": ["Elastic constants in GPa (atoms relaxed under strains of about 1%, x along a and y in the plane of a and b): C₁₁ = 189, C₁₂ = 69.5, C₁₃ = 134, C₂₂ = 159, C₂₃ = 86.0, C₃₃ = 275, C₄₄ = 24.0, C₅₅ = 54.0, C₆₆ = 40.0.", "A polycrystal, by Hill's mean: bulk modulus 127 GPa, shear modulus 43.1 GPa, Young's modulus 116 GPa, Poisson's ratio 0.35."]}, "run_times": {"this_calculation": ["The learned potential PET-OMat, finite-difference Hessian to precondition DFT's relaxation, 7 runs (14 atoms): 9 to 13 s each on 4 vCPUs (AMD EPYC), summing to 82 s.", "VASP, MS2 relaxation in a fixed cell for the elastic constants, 7 runs (14 atoms, 5×5×5 k-mesh): from 3.5 min to 11 min (both of those: 3 steps) on 16 vCPUs, summing to 51 min.", "Together these used 14 vCPU-hours."]}}